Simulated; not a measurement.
{"formula": "Sr3EuCl8", "space_group": "I4/mmm", "property": "magnetic ordering temperature, exchange couplings and magnons", "method": {"name": "r²SCAN+U (U = 5.4 eV on Eu) linear response, with a classical Monte Carlo", "program": "The DFT code and UppASD 6.0.2", "known_error": "In our tests its ordering temperature was within a fifth of the measured one for two antiferromagnetic insulators of Eu, but up to nearly twice it for two ferromagnetic ones and for MnF₂, and 14 to 41% too low for 9 of 12 insulators of 3d elements."}, "notes": ["These values belong to the calculated collinear order, which may well not be the real one, and another order would have others.", "The spins are turned slightly, with all the electrons free to relax, and the energy is mapped on E = −Σ J e·e over pairs of unit vectors, so a positive J favours parallel spins.", "The response is on a k-mesh of 75 points, with 132 empty bands and a smearing of 0.05 eV.", "The remaining notes are on the crystal's structure and ground state.", "r²SCAN can make the volume of a compound of divalent Eu 5% too small.", "r²SCAN puts europium's filled 4f states too high, so the real gap may be much wider than r²SCAN's.", "r²SCAN+rVV10 can choose the wrong magnetic order, or give one to a crystal that really has none."], "caution": "Some of these results are doubtful; see the notes after them.", "values": {"curie_temperature_K": null}, "structure": {"cell": {"a": 6.938, "c": 13.875}, "sites": [["Sr", "2a", 0, 0, 0], ["Sr", "4d", 0, 0.5, 0.25], ["Eu", "2b", 0, 0, 0.5], ["Cl", "16m", 0.2493, 0.2493, 0.3753]], "relaxed_in": "r²SCAN+rVV10", "starting_structure": "a calculated one, made by putting other elements into a structure from the Materials Project or the Crystallography Open Database and relaxing it with the learned potential PET-OMat"}, "ground_state": {"method": "r²SCAN+rVV10", "program": "dft", "energy_above_hull_meV_per_atom": 13, "magnetic_order": "ferromagnetic", "kind_of_order_is_decided_in_this_method": false}, "notes_on_the_results": {"notes": ["In this calculation it is an insulator. Its spins are Eu 6.97 μB, with what they induce around them.", "No coupling reaches 0.01 meV, so its spins are as good as free, and there are no values.", "In our tests this response put near neighbours' couplings up to about 4 meV too far in favour of the order that it started from. With couplings as weak as these, that can decide whether the order is stable, and raise its temperature and its magnons' energies and speeds.", "The remaining notes are on the crystal's structure and ground state.", "The magnetic order is undecided, since the lowest states are too close to rank with confidence.", "The gap depends on the order: in r²SCAN+rVV10 and on the same k-points, another state, with opposed spins and no net moment, has a gap that is 0.08 eV wider."]}, "run_times": {"this_property": ["r²SCAN+U single point (12 atoms, 75 k-points, spin-polarised, light settings): 13 s on 4 vCPUs (Intel Xeon).", "r²SCAN+U single point with exchange couplings (12 atoms, 75 k-points, spin-polarised): 78 s on 16 vCPUs (Intel Xeon).", "Together these used 22 vCPU-minutes."]}}